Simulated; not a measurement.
{"formula": "NiCu3Au4", "space_group": "Pmmm", "property": "Mössbauer parameters", "of": {"nucleus": "197Au"}, "method": {"name": "r²SCAN", "program": "dft", "known_error": "Those of linear gold(I) were 11 to 38% too small, and those of square-planar gold(III) up to 1.9 mm/s off, most of all where the measured one is near zero."}, "notes": ["Spin–orbit coupling is left out, which can move the gradients at and beside Au. In our tests it moved some heavy elements' by next to nothing, and Bi's in Bi₂Se₃ by over half."], "caution": "Some of these results are doubtful; see the notes after them.", "values": {"sites": {"Au1": {"isomer_shift_mm_per_s": null, "quadrupole_splitting_mm_per_s": -0.73, "Vzz_1e21_V_per_m2": -6.79, "asymmetry": 0.26, "Vzz_axis": "along b"}, "Au2": {"isomer_shift_mm_per_s": null, "quadrupole_splitting_mm_per_s": 0.6, "Vzz_1e21_V_per_m2": 5.58, "asymmetry": 0.34, "Vzz_axis": "along a"}, "Au3": {"isomer_shift_mm_per_s": null, "quadrupole_splitting_mm_per_s": -0.55, "Vzz_1e21_V_per_m2": -4.76, "asymmetry": 0.78, "Vzz_axis": "along c"}}}, "structure": {"cell": {"a": 3.405, "b": 4.105, "c": 8.214}, "sites": [["Ni", "1a", 0, 0, 0], ["Cu", "1c", 0, 0, 0.5], ["Cu", "2r", 0, 0.5, 0.247], ["Au", "1f", 0.5, 0.5, 0], ["Au", "1h", 0.5, 0.5, 0.5], ["Au", "2s", 0.5, 0, 0.2481]], "relaxed_in": "r²SCAN", "starting_structure": "a calculated one from the Alexandria database"}, "ground_state": {"method": "r²SCAN", "program": "dft", "energy_above_hull_meV_per_atom": 36, "magnetic_order": "none"}, "notes_on_the_results": {"notes": ["The parameters are for atoms at rest. Velocities are for the γ ray of 77.3 keV. The splitting has the sign of eQVzz, for the ground level's tabulated quadrupole moment Q of +547 mb (Stone, IAEA, INDC(NDS)-0833, 2021). A site's number counts its element's sites in the structure's order.", "At Au1 the isomer shift comes out as +1.77 mm/s.", "At Au1, a coarser mesh of k-points changes the quadrupole splitting by 0.04 mm/s.", "At Au2 the isomer shift comes out as +1.53 mm/s.", "At Au3 the isomer shift comes out as +1.64 mm/s.", "By Löwdin's projections in the DFT code, Au1's d orbitals hold 9.73 electrons, and dxy + dx²−y² − (dxz + dyz)/2 − dz² is +0.01, with z along the axis of Vzz; Au2's d orbitals hold 9.77 electrons, and dxy + dx²−y² − (dxz + dyz)/2 − dz² is −0.01, with z along the axis of Vzz; Au3's d orbitals hold 9.75 electrons, and dxy + dx²−y² − (dxz + dyz)/2 − dz² is +0.01, with z along the axis of Vzz. These counts move charge from anions to cations, so they compare only between sites with like neighbours, and to about 0.03 electron. A positive imbalance makes Vzz more positive, but uneven p orbitals, which aren't counted, often outweigh it.", "The isomer shift is against a source in Pt, from the density at the nucleus by a straight line that is fitted to the measured shifts of 12 sites. It misses those by nearly a fifth of their range, so the shift isn't given as a value."]}, "run_times": {"this_property": ["r²SCAN single point with electric field gradients (8 atoms, 3,332 k-points): 78 s on 4 vCPUs (Intel Xeon).", "r²SCAN single point with electric field gradients on a coarser k-mesh as a check (8 atoms, 1,680 k-points): 1.7 min on 4 vCPUs (Intel Xeon).", "r²SCAN single point (8 atoms, 770 k-points): 56 s on 4 vCPUs (AMD EPYC).", "Together these used 16 vCPU-minutes."]}}